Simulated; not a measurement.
{"material": "amorphous SiO₂/largely crystalline HfO₂ with an oxide layer of 50% In and 50% Sc", "family": "dipole layers between amorphous silica and largely crystalline hafnia", "design": {"dopant": "In", "codopant": "Sc", "share": 50}, "added_cations_1e14_per_cm2": {"In": 3.63, "Sc": 3.63}, "method": "Learned potentials made this structure. NEP89 quenched the two films, and PET-MAD relaxed them, and then, with every mass set to 25 u, melted the middle of the stack at 5000 K, held it at 3200 K for 4.5 ps, cooled it to 1400 K in 9 ps and then to 100 K, and relaxed it. r²SCAN at 500 eV (PAW, Γ point, dipole correction) then relaxed it for up to 12 steps, towards 0.12 eV/Å. Atoms tagged 0 stayed where the potentials put them, and those tagged 2 moved as one body. The undoped stacks' and crystalline oxides' values were calculated beforehand in the DFT code, with the same PAW files. A threshold shift is the vacuum step of a blank, which is the same stack with a layer of HfO₂, less this stack's.", "check_against_measurements": "This method missed its check: for six elements, differences between mean shifts were 0.32 V off, where 0.25 was allowed and predicting no change gives 0.44. That supports a large change's direction, and not its size. The other quantities are unchecked. No measured shift was compared for In. Measured with Sc alone, in other stacks: −0.05 V for a whole film of its oxide, with fixed charge taken out (Adachi et al., ECS Transactions 11(4), 157, 2007).", "limits": "There is no silicon channel, gate metal or fixed charge, and the layer was put at the interface by hand. The potentials have no explicit long-range electrostatics. PET-MAD's energies favour large dipoles more than r²SCAN's do, so it probably exaggerates differences between layers. The slab's free faces can set its gap. The melt's height is fixed by an assumed volume for each oxide, which the added thickness mostly repeats.", "note": "This is one small glass. Its step scatters from glass to glass by 0.6 to 1.2 V, depending on the layer, so only the mean of many is a prediction. A state's shares are as the DFT code divides it among the atoms, and another division would give other shares.", "zero_of_the_shifts": "The blank only adds HfO₂ to HfO₂, which should shift nothing, yet its vacuum step lies 0.26 ± 0.05 V from that of the stack with no layer, for an unknown cause. So the zero of these shifts is unsure by about that much, and those from the blank were mostly more negative than the measured ones. This layer's mean shift is negative from the blank and positive from the stack with no layer, so the calculation doesn't show which way it moves a threshold.", "threshold_shift_of_all_cells_V": {"mean": -0.08, "standard_error": 0.066, "cells": 127, "mean_from_the_stack_with_no_layer": 0.192}, "r2SCAN": {"vacuum_step_hafnia_less_silica_eV": -1.639, "slab_gap_eV": 3.589, "highest_filled_state_shares": {"O": 0.95, "Si": 0.01, "Hf": 0.02, "Sc": 0.0, "In": 0.03}, "lowest_empty_state_shares": {"O": 0.48, "Si": 0.03, "Hf": 0.05, "Sc": 0.06, "In": 0.37}, "threshold_shift_V": 0.3, "largest_force_left_eV_per_angstrom": 0.083, "dopants": {"In": {"effective_coordination_number": 4.59, "oxygen_bond_angstrom": 2.12, "share_of_its_oxygens_on_Si": 0.38, "share_of_its_oxygens_on_Hf": 0.44}, "Sc": {"effective_coordination_number": 4.86, "oxygen_bond_angstrom": 2.083, "share_of_its_oxygens_on_Si": 0.39, "share_of_its_oxygens_on_Hf": 0.5}}, "Si_O_Si_bridges": 43, "oxygens_on_one_Si": 10, "O_O_bonds": 0}, "structure_from_the_learned_potentials": {"cell_angstrom": [10.5, 10.5, 29.0], "elements": "O Si O O O O Si O O O Si O O O Si O O Si O Si O Si O O O Si O Si Si O Si Si O O O O Si O O O O O Si O O O O O Si Si Si Si O O O O O O O O Si O O Si Si Si O O Si O Si O Hf O O O Hf Hf Hf O O O Hf Hf O O O Hf Hf O O Hf O O O O Hf O O Hf Hf Hf O O O O O O Hf O Hf O O O O O Hf O Hf Hf O Hf O Hf O O O O O O Hf O Hf O O O O O Hf Hf O O O O O O O O Sc Sc Sc O In O In O O O In O O O In Sc", "tags": "10101111011001011011101010001011110111000010000100101010010000010110110022222221112212211212111112211222112221112121212121212121221122121211121111111111111111111111", "positions_angstrom": [[5.94, 5.529, 16.587], [9.276, 6.598, 8.842], [0.725, 2.972, 11.416], [2.996, 5.014, 5.125], [8.875, 9.985, 10.267], [1.137, 10.068, 10.073], [0.728, 6.637, 12.004], [10.309, 0.386, 12.181], [1.563, 6.036, 6.856], [9.217, 2.007, 10.394], [3.093, 1.751, 14.404], [9.256, 2.443, 7.41], [2.486, 1.594, 8.85], [8.482, 6.113, 10.183], [8.118, 1.306, 7.299], [10.233, 6.144, 13.255], [4.994, 2.834, 11.314], [5.619, 5.34, 8.396], [3.174, 0.947, 11.125], [2.594, 0.273, 9.783], [9.369, 2.484, 13.179], [3.418, 9.474, 7.379], [6.345, 2.803, 13.553], [8.483, 7.932, 8.324], [4.602, 1.079, 14.453], [4.455, 5.193, 5.828], [5.246, 6.572, 5.466], [1.819, 4.564, 6.193], [1.358, 9.933, 15.436], [4.248, 5.209, 7.486], [5.986, 1.848, 14.853], [1.204, 3.997, 10.233], [2.588, 5.922, 16.151], [0.756, 5.476, 10.802], [0.328, 7.123, 8.789], [7.391, 3.905, 11.383], [10.342, 9.665, 10.991], [2.795, 3.702, 10.465], [0.644, 3.569, 8.697], [4.739, 2.2, 7.542], [10.146, 8.079, 6.415], [4.772, 8.794, 6.804], [7.162, 5.488, 10.948], [6.522, 4.073, 7.877], [7.016, 1.912, 6.265], [3.622, 9.763, 8.982], [6.17, 6.789, 7.924], [2.06, 0.485, 14.424], [5.922, 2.996, 6.786], [5.887, 7.631, 6.551], [8.04, 0.92, 10.15], [8.675, 8.676, 6.898], [4.264, 5.128, 14.174], [8.685, 10.321, 6.947], [2.894, 2.77, 15.613], [0.257, 4.085, 6.09], [2.465, 3.141, 6.714], [0.022, 8.142, 11.554], [2.119, 8.528, 7.232], [7.323, 1.287, 8.713], [10.026, 3.853, 7.543], [3.101, 0.407, 6.646], [5.366, 3.873, 5.526], [6.461, 2.693, 11.929], [0.922, 7.451, 7.295], [10.029, 2.01, 11.787], [7.037, 1.221, 11.414], [9.201, 5.213, 7.943], [3.424, 2.544, 11.47], [5.813, 5.42, 9.99], [3.167, 1.871, 7.394], [7.318, 8.254, 6.061], [9.695, 2.425, 22.345], [8.34, 9.429, 23.806], [3.089, 5.925, 23.816], [8.34, 5.924, 23.807], [9.708, 5.924, 22.338], [7.038, 4.172, 23.444], [9.708, 9.426, 22.337], [9.43, 5.867, 20.28], [1.947, 7.968, 17.964], [7.257, 9.18, 19.45], [1.793, 7.674, 23.445], [7.045, 7.675, 23.437], [1.627, 2.239, 19.351], [8.281, 0.689, 21.855], [5.89, 2.427, 23.873], [10.486, 2.658, 17.674], [8.585, 7.649, 19.679], [3.032, 4.167, 21.864], [5.988, 9.542, 16.668], [1.785, 0.677, 23.452], [10.099, 5.934, 16.003], [4.263, 9.503, 20.25], [7.21, 0.788, 14.905], [5.167, 7.716, 14.265], [5.529, 9.6, 18.469], [0.638, 2.425, 23.875], [5.56, 4.173, 22.06], [5.316, 2.457, 18.29], [2.636, 4.142, 19.61], [4.456, 5.925, 22.343], [0.312, 4.172, 22.062], [5.9, 5.93, 23.865], [1.234, 4.218, 17.944], [9.181, 2.477, 20.116], [3.044, 7.677, 21.861], [5.559, 0.679, 22.061], [4.443, 2.426, 22.352], [9.759, 0.69, 18.208], [2.925, 0.767, 19.793], [4.21, 5.869, 20.235], [5.901, 9.424, 23.867], [7.998, 7.496, 15.65], [5.57, 7.677, 22.049], [1.585, 8.365, 15.033], [7.038, 0.678, 23.444], [4.174, 0.729, 18.215], [4.455, 9.427, 22.345], [0.511, 9.421, 18.372], [3.081, 2.428, 23.833], [3.068, 7.684, 19.684], [8.282, 4.166, 21.856], [8.272, 4.276, 19.713], [0.648, 5.929, 23.869], [1.768, 9.59, 19.867], [3.089, 9.428, 23.817], [4.16, 2.472, 20.186], [0.312, 0.679, 22.062], [3.03, 0.689, 21.866], [7.999, 5.763, 16.621], [9.88, 7.714, 18.129], [1.787, 4.172, 23.451], [8.332, 2.427, 23.824], [8.968, 4.044, 17.834], [0.322, 7.676, 22.052], [1.557, 10.422, 16.967], [8.295, 7.677, 21.851], [8.399, 0.563, 19.697], [1.095, 6.198, 17.416], [9.644, 9.425, 20.191], [0.648, 9.422, 23.868], [4.01, 4.153, 18.114], [7.847, 4.784, 14.876], [6.935, 6.353, 12.254], [10.213, 9.899, 15.269], [5.696, 2.668, 16.25], [2.198, 6.906, 12.532], [9.045, 0.521, 14.132], [5.43, 5.781, 18.539], [9.692, 7.862, 14.594], [10.26, 2.698, 15.76], [6.162, 5.829, 14.037], [1.808, 6.008, 19.5], [9.806, 4.268, 14.419], [6.701, 1.108, 18.848], [6.404, 3.918, 19.226], [2.94, 2.596, 13.014], [3.168, 7.037, 14.343], [4.69, 7.698, 18.454], [7.449, 6.259, 18.687], [8.39, 9.176, 13.673], [6.621, 9.033, 14.847], [3.947, 4.4, 15.962]]}, "structure_after_r2SCAN": {"cell_angstrom": [10.5, 10.5, 29.0], "elements": "O Si O O O O Si O O O Si O O O Si O O Si O Si O Si O O O Si O Si Si O Si Si O O O O Si O O O O O Si O O O O O Si Si Si Si O O O O O O O O Si O O Si Si Si O O Si O Si O Hf O O O Hf Hf Hf O O O Hf Hf O O O Hf Hf O O Hf O O O O Hf O O Hf Hf Hf O O O O O O Hf O Hf O O O O O Hf O Hf Hf O Hf O Hf O O O O O O Hf O Hf O O O O O Hf Hf O O O O O O O O Sc Sc Sc O In O In O O O In O O O In Sc", "tags": "10101111011001011011101010001011110111000010000100101010010000010110110022222221112212211212111112211222112221112121212121212121221122121211121111111111111111111111", "positions_angstrom": [[5.982, 5.655, 16.341], [9.276, 6.598, 8.842], [0.78, 2.989, 11.373], [2.996, 5.014, 5.125], [8.888, 9.984, 10.218], [1.135, 10.058, 10.004], [0.774, 6.669, 11.876], [10.35, 0.416, 12.1], [1.563, 6.036, 6.856], [9.268, 2.002, 10.306], [3.111, 1.814, 14.27], [9.256, 2.443, 7.41], [2.486, 1.594, 8.85], [8.497, 6.128, 10.177], [8.118, 1.306, 7.299], [10.306, 6.168, 13.126], [5.045, 2.761, 11.106], [5.619, 5.34, 8.396], [3.144, 0.953, 11.118], [2.593, 0.268, 9.772], [9.369, 2.521, 13.063], [3.418, 9.474, 7.379], [6.287, 2.89, 13.412], [8.483, 7.932, 8.324], [4.605, 1.114, 14.35], [4.455, 5.193, 5.828], [5.246, 6.572, 5.466], [1.819, 4.564, 6.193], [1.377, 10.021, 15.214], [4.248, 5.209, 7.486], [5.979, 1.926, 14.706], [1.246, 4.011, 10.185], [2.606, 6.056, 15.953], [0.782, 5.487, 10.71], [0.328, 7.123, 8.789], [7.421, 3.907, 11.264], [10.35, 9.683, 10.936], [2.838, 3.722, 10.374], [0.644, 3.569, 8.697], [4.739, 2.2, 7.542], [10.146, 8.079, 6.415], [4.772, 8.794, 6.804], [7.172, 5.501, 10.914], [6.522, 4.073, 7.877], [7.016, 1.912, 6.265], [3.622, 9.763, 8.982], [6.17, 6.789, 7.924], [2.038, 0.587, 14.19], [5.922, 2.996, 6.786], [5.887, 7.631, 6.551], [8.073, 0.92, 10.123], [8.675, 8.676, 6.898], [4.247, 5.212, 13.985], [8.685, 10.321, 6.947], [2.89, 2.814, 15.494], [0.257, 4.085, 6.09], [2.465, 3.141, 6.714], [0.014, 8.167, 11.509], [2.119, 8.528, 7.232], [7.323, 1.287, 8.713], [10.026, 3.853, 7.543], [3.101, 0.407, 6.646], [5.366, 3.873, 5.526], [6.479, 2.712, 11.81], [0.922, 7.451, 7.295], [10.07, 2.032, 11.7], [7.117, 1.232, 11.412], [9.201, 5.213, 7.943], [3.472, 2.559, 11.363], [5.8, 5.448, 9.989], [3.167, 1.871, 7.394], [7.318, 8.254, 6.061], [9.731, 2.604, 22.098], [8.376, 9.608, 23.558], [3.125, 6.104, 23.568], [8.376, 6.104, 23.559], [9.744, 6.103, 22.091], [7.074, 4.352, 23.197], [9.744, 9.606, 22.089], [9.471, 6.046, 20.036], [1.987, 8.128, 17.738], [7.308, 9.358, 19.207], [1.829, 7.854, 23.198], [7.081, 7.855, 23.189], [1.681, 2.4, 19.115], [8.317, 0.868, 21.608], [5.926, 2.606, 23.626], [10.563, 2.821, 17.5], [8.621, 7.824, 19.432], [3.068, 4.347, 21.617], [6.066, 9.643, 16.441], [1.821, 0.856, 23.205], [10.133, 6.091, 15.81], [4.31, 9.68, 20.011], [7.222, 0.898, 14.758], [5.175, 7.809, 14.074], [5.582, 9.776, 18.223], [0.674, 2.604, 23.627], [5.596, 4.352, 21.813], [5.363, 2.62, 18.092], [2.689, 4.33, 19.385], [4.492, 6.105, 22.095], [0.348, 4.352, 21.815], [5.936, 6.11, 23.618], [1.283, 4.398, 17.756], [9.236, 2.649, 19.875], [3.08, 7.857, 21.613], [5.595, 0.858, 21.813], [4.479, 2.606, 22.104], [9.812, 0.852, 17.975], [2.976, 0.927, 19.546], [4.256, 6.036, 19.988], [5.937, 9.603, 23.619], [8.004, 7.564, 15.374], [5.606, 7.856, 21.801], [1.615, 8.465, 14.79], [7.074, 0.857, 23.196], [4.229, 0.89, 17.978], [4.491, 9.606, 22.097], [0.546, 9.581, 18.126], [3.117, 2.607, 23.586], [3.114, 7.865, 19.437], [8.318, 4.346, 21.609], [8.311, 4.453, 19.482], [0.684, 6.108, 23.622], [1.808, 9.767, 19.619], [3.125, 9.608, 23.569], [4.205, 2.64, 19.949], [0.348, 0.859, 21.814], [3.066, 0.868, 21.618], [8.081, 5.87, 16.417], [9.907, 7.883, 17.884], [1.823, 4.352, 23.204], [8.368, 2.606, 23.577], [9.032, 4.204, 17.625], [0.358, 7.855, 21.804], [1.625, 10.537, 16.728], [8.331, 7.857, 21.604], [8.448, 0.731, 19.451], [1.126, 6.362, 17.204], [9.69, 9.59, 19.946], [0.684, 9.602, 23.62], [4.055, 4.323, 17.888], [7.91, 4.797, 14.756], [6.996, 6.348, 12.232], [10.224, 9.958, 15.124], [5.7, 2.797, 16.064], [2.252, 6.979, 12.329], [9.048, 0.606, 14.003], [5.467, 5.948, 18.277], [9.71, 7.951, 14.356], [10.385, 2.845, 15.594], [6.168, 5.882, 13.998], [1.856, 6.191, 19.293], [9.855, 4.345, 14.235], [6.766, 1.275, 18.58], [6.448, 4.096, 19.0], [3.046, 2.711, 12.911], [3.201, 7.141, 14.133], [4.734, 7.872, 18.224], [7.488, 6.416, 18.453], [8.418, 9.291, 13.46], [6.637, 9.118, 14.599], [3.903, 4.482, 15.757]]}, "run_times": ["melt and quench of 2 cells with the learned potential PET-MAD, 64 runs (164 atoms): 2,557 to 7,213 s each on 4 vCPUs (AMD EPYC, Intel Xeon).", "r²SCAN relaxation, 128 runs (164 atoms): 101 to 719 s each on 16 vCPUs (AMD EPYC, Intel Xeon).", "HSE06 single point, 4 runs (164 atoms): 594 to 761 s each on 16 vCPUs (AMD EPYC, Intel Xeon)."]}